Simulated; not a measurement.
{"material": "amorphous In₇₀Mg₂₀Sn₁₀ oxide", "nominal_atomic_percent": {"In": 28.57, "Mg": 8.16, "O": 59.18, "Sn": 4.08}, "how_its_cells_were_made": "The learned potential PET-MAD-S 1.6 cooled 6 melts of about 98 atoms (starting temperature 3400 to 3700 K) at 74 to 240 K/ps, with its pressure corrected to DFT's, to 45% of their starting temperature, and then to 300 K in a few ps. VASP, in r²SCAN+rVV10 without spin, then relaxed each glass's atoms and volume at 0 K. Springs kept the hot anions from pairing. So fast a quench leaves more disorder than a real glass has, and the composition may really crystallise or unmix.", "cell": "Number 1 of 6. One cell's values scatter about the glass's.", "atoms_in_the_cell": {"In": 28, "Mg": 8, "O": 58, "Sn": 4}, "structure": {"method": "A learned potential's quench, last relaxed in r²SCAN+rVV10 by our DFT code.", "cubic_cell_side_angstrom": 10.939, "positions_angstrom": {"In": [[1.93, 0.11, 9.87], [0.03, 8.69, 3.02], [5.64, 9.09, 6.55], [7.45, 10.37, 1.14], [1.16, 6.03, 0.67], [5.26, 5.76, 0.02], [8.91, 5.23, 9.45], [0.12, 1.66, 7.02], [1.1, 3.95, 4.91], [5.21, 0.14, 9.6], [3.4, 0.67, 6.94], [0.5, 9.47, 6.29], [7.68, 2.58, 7.35], [6.5, 0.58, 4.79], [8.36, 8.53, 5.76], [3.74, 8.93, 4.28], [6.34, 6.74, 3.7], [9.57, 5.4, 6.04], [6.57, 3.63, 3.67], [2.92, 3.11, 10.54], [9.78, 2.27, 10.2], [9.21, 1.52, 2.87], [3.83, 5.79, 5.77], [3.53, 5.27, 2.54], [3.36, 8.18, 8.56], [4.6, 3.37, 8.11], [6.88, 8.06, 9.53], [4.32, 0.68, 2.04]], "Mg": [[8.43, 10.55, 8.12], [6.5, 2.62, 10.64], [3.73, 2.41, 4.59], [9.4, 4.97, 2.69], [1.43, 2.14, 1.73], [3.18, 8.45, 1.04], [6.68, 5.84, 6.76], [10.48, 10.51, 0.69]], "O": [[4.95, 5.27, 7.49], [5.34, 1.93, 3.47], [3.32, 9.56, 10.32], [9.3, 1.42, 8.22], [1.8, 9.73, 4.62], [4.07, 9.6, 2.34], [3.57, 1.42, 9.01], [1.44, 7.76, 1.89], [7.27, 6.09, 10.55], [0.19, 10.79, 2.54], [5.85, 5.09, 4.97], [7.72, 0.1, 3.16], [10.05, 5.8, 1.01], [1.86, 5.43, 6.39], [8.97, 0.86, 0.77], [0.16, 2.4, 3.33], [2.7, 1.43, 3.19], [6.85, 8.42, 0.8], [10.54, 0.37, 5.45], [2.96, 1.34, 0.63], [3.07, 4.24, 4.25], [8.07, 4.61, 7.52], [10.55, 5.16, 4.24], [10.24, 8.39, 4.89], [3.41, 6.44, 0.81], [4.91, 3.79, 10.35], [5.57, 5.01, 2.13], [1.48, 8.34, 7.7], [8.16, 3.45, 10.28], [4.08, 6.91, 3.81], [0.32, 9.64, 10.11], [10.82, 3.69, 6.74], [6.25, 1.98, 8.71], [10.75, 4.13, 9.58], [6.41, 8.62, 4.59], [8.01, 6.51, 5.4], [2.53, 3.86, 8.69], [5.88, 0.85, 0.57], [4.46, 10.02, 7.97], [8.07, 6.42, 2.67], [8.31, 3.37, 2.64], [9.45, 8.96, 1.54], [1.44, 0.2, 7.72], [4.58, 2.28, 6.34], [6.99, 7.75, 7.47], [9.71, 9.17, 7.56], [1.32, 6.6, 9.6], [10.31, 6.27, 7.82], [0.55, 1.43, 10.9], [3.91, 7.87, 6.36], [4.91, 7.34, 9.59], [1.88, 1.96, 5.64], [7.16, 10.15, 9.57], [4.56, 10.65, 5.28], [9.14, 7.52, 9.89], [1.99, 4.1, 1.28], [7.54, 2.36, 5.3], [7.39, 10.43, 6.42]], "Sn": [[1.0, 5.02, 8.17], [8.55, 7.25, 0.95], [1.12, 0.68, 4.14], [10.83, 8.06, 8.94]]}}, "density": {"method": "The volume that VASP's r²SCAN+rVV10 gave after the learned potential's quench.", "known_error": "It was 4% from the measured density (root mean square) in 45 oxide glasses and dense films.", "g_per_cm3": 6.1}, "thermal_conductivity": {"method": "Calculated by the harmonic theory of Allen and Feldman, in r²SCAN+rVV10 without spin, by our plane-wave PAW DFT code. That relaxed the cell's atoms again at its volume, to 0.003 eV/Å, and found its force constants by perturbation theory, at 500 eV and Γ. They were interpolated to 4×4×4 wavevectors, with the long-ranged forces of the Born charges. A mode's diffusivity sums its couplings to the others by the heat flux, and we gave that sum's delta function a Gaussian's standard deviation of 1.1 meV, which is four spacings of the lower half of the modes. The modes have Bose–Einstein statistics, and the structure is frozen at every temperature. Anharmonicity, the long free paths of sound waves, any electrons' heat and a film's interfaces are left out.", "known_error": "It usually reads low, and it failed its check on films. For about 55 bulk oxide glasses at room temperature, it gave a median 0.8 of the measured value, and 0.65 to 1.1 for eight in ten. About a quarter of those were measured as diffusivities, which we multiplied by our own heat capacities. For 19 oxide and nitride films the median was 0.8 too, but that range was 0.5 to 1.6, and it predicted the changes between one laboratory's films no better than assuming none. In–Zn and In–Ga–Zn oxides read 0.45 to 0.75, and no oxide of Hf or Zr could be checked. Other temperatures are nearly unchecked, and the cold values can be much lower still, as Si₃N₄'s was at 100 K.", "at_300_k_w_per_m_k": 0.714, "along_x_y_and_z_at_300_k_w_per_m_k": [0.707, 0.694, 0.743], "by_temperature_w_per_m_k": {"100 K": 0.391, "150 K": 0.519, "200 K": 0.609, "250 K": 0.672, "300 K": 0.714, "400 K": 0.766, "500 K": 0.794, "600 K": 0.811}}, "dielectric_response": {"method": "Perturbation theory in r²SCAN+rVV10 by our DFT code, on a shifted 2×2×2 mesh, with the ions' part from the harmonic modes at Γ. One soft mode can dominate that part in a cell.", "known_error": "These weren't themselves checked against measurements. In 356 oxide cells both constants were a median 2% above those of a method in VASP, whose static constant erred by about 25% against measured oxides. That one was 1.6 to 1.8 times too high for five of nine films with much La or Zr, and only 0.4 to 0.6 of the four highest measured constants, those of Nb₂O₅, SrTa₂O₆, LaLuO₃ and a bismuth borate.", "electronic_dielectric_constant": 4.13, "static_dielectric_constant": 13.3, "mean_born_charges_e": {"In": 3.18, "Mg": 2.03, "O": -2.08, "Sn": 3.87}}, "notes_on_the_results": {"remarks": ["3 of the 6 melts showed Bragg peaks at first, and ended amorphous only when cooled again, faster."]}, "run_times": ["r²SCAN+rVV10 relaxation, perturbation theory with a field and Allen–Feldman sums in our DFT code (98 atoms): 661 s on 16 vCPUs (AMD EPYC)."]}